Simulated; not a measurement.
{"formula": "ZnTiNb2O8", "space_group": "P2", "property": "elastic stiffness", "method": {"name": "r²SCAN, from the stresses under strains of about 1% with the atoms relaxed, at 0 K", "program": "dft", "known_error": "In our tests of r²SCAN on semiconductors and insulators without moments, the bulk modulus was typically 6% from the measured one (167 crystals), and the shear modulus 4%, mostly too high (57)."}, "notes": ["The constants are the independent ones, in Voigt's notation, with x along a and y in the plane of a and b.", "The first three moduli are a polycrystal's, as Hill's means of Reuss's and Voigt's bounds, and they give the sound speeds and the Debye temperature. The hydrostatic bulk modulus is a single crystal's, in the limit of zero pressure. The minimum conductivity is Cahill's estimate of what vibrations alone would carry in the same solid fully disordered, at high temperature, and isn't the crystal's.", "An elastically stable crystal can still have unstable vibrations.", "The remaining notes are on the crystal's structure and ground state.", "The gap in r²SCAN is typically 20 to 30% too narrow, by our tests."], "structure": {"cell": {"a": 4.699, "b": 5.687, "c": 4.958, "beta": 91.54}, "sites": [["Zn", "1a", 0, 0, 0], ["Ti", "1c", 0.5, 0.4727, 0], ["Nb", "1b", 0, 0.6172, 0.5], ["Nb", "1d", 0.5, 0.1098, 0.5], ["O", "2e", 0.2255, 0.9125, 0.3399], ["O", "2e", 0.2428, 0.6777, 0.8198], ["O", "2e", 0.2627, 0.4213, 0.3197], ["O", "2e", 0.291, 0.2021, 0.8141]], "relaxed_in": "r²SCAN", "starting_structure": "a calculated one from the Materials Project"}, "values": {"bulk_modulus_GPa": 175, "shear_modulus_GPa": 63.3, "young_modulus_GPa": 169, "poisson_ratio": 0.34, "elastically_stable": true, "elastic_constants_GPa": {"C11": 294, "C12": 132, "C13": 151, "C22": 224, "C23": 105, "C33": 310, "C44": 53.4, "C55": 89.6, "C66": 41.2, "C15": 0.8, "C25": -11.5, "C35": -0.1, "C46": -0.3}, "density_g_per_cm3": 5.35, "hydrostatic_bulk_modulus_GPa": 171, "bulk_modulus_bounds_GPa": [171, 178], "shear_modulus_bounds_GPa": [60.4, 66.2], "universal_anisotropy_index": 0.52, "bulk_over_shear_modulus": 2.76, "young_moduli_along_x_y_z_GPa": [185, 157, 224], "linear_compressibilities_along_x_y_z_per_TPa": [1.22, 3.01, 1.61], "longitudinal_sound_speed_km_per_s": 6.96, "transverse_sound_speed_km_per_s": 3.44, "mean_sound_speed_km_per_s": 3.86, "debye_temperature_K": 516, "minimum_lattice_thermal_conductivity_W_per_m_K": 1.6}, "ground_state": {"method": "r²SCAN", "program": "dft", "energy_above_hull_meV_per_atom": 23, "magnetic_order": "none"}, "run_times": {"this_property": ["r²SCAN relaxation in a fixed cell for the elastic constants, 9 runs (12 atoms, 150 k-points): from 19 s (2 steps) to 2.5 min (10 steps) on 4 vCPUs, summing to 9.4 min."]}}